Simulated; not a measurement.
{"fragment": "CH2CH", "formula": "C2H3", "face": "Ir(211)", "about": "Part of a network of reactions for the thermal atomic layer deposition of Ir on itself. The slab was cut from the crystal at rev-vdW-DF2's lattice (a = 3.859 Å), and is 8.5 Å thick, with its lowest 50% of atoms held. It has (111) terraces three atoms wide, between (100) steps. In rev-vdW-DF2's tests of this slab with Cl, CO and an adatom, a finer k-mesh than the energies' moved an energy of adsorption by up to 0.008 eV (0.4%), a wider cell (where the site was the same) by 0.009 eV (0.5%), and more held layers by 0.02 eV (1.2%), where the percentages are of those energies' mean size.", "method": "Plane-wave PAW DFT. rev-vdW-DF2 made the structures and vibrations, from starts that learned potentials proposed, and r²SCAN+rVV10, optB88-vdW and RPBE are single points on those structures. optB88-vdW is close kin to rev-vdW-DF2, so their agreement shows little, and RPBE has no dispersion, so it binds large fragments too weakly. A star marks what is adsorbed. Each fragment is alone in its cell on a clean face, where a film that grows is crowded and rough. Energies are electronic, with no zero-point energy unless they say so. The slab is Ir72, with its lowest 36 atoms held, in a cell of 1.09 nm² by 25 Å, with a dipole correction. Its k-mesh is 2×2 shifted for structures and 3×3 shifted for energies, which are extrapolated from a Gaussian smearing of 0.2 eV. Each energy had a search for lower electronic states. rev-vdW-DF2's also tested for a magnet, and the other methods have spin only where it found one. Free molecules and solids were relaxed in rev-vdW-DF2 too, in cells and meshes of their own, and each method has one cutoff for them and the slab. Atoms count as bonded within 1.22 times the sum of their covalent radii plus 0.1 Å, and hollows of different stacking aren't told apart. Wavenumbers are with the slab held still, so by the reduced mass the stretch of a bond to one of its atoms is too low, by up to about half where that atom is much the lighter.", "search": "The learned potential PET-MAD relaxed 40 starts, which were made by docking it at random sites. It then tried 16 changes to the lowest. Another learned potential relaxed 96 more starts. DFT relaxed 4 of the proposed structures.", "known_errors": ["Against 9 binding energies of H, O and small molecules on Ru, Rh and Ir, derived from measurements, the mean absolute error was 0.33 eV (29% of the mean size) in rev-vdW-DF2, 0.49 (43%) in r²SCAN+rVV10, 0.33 (29%) in optB88-vdW and 0.29 (25%) in RPBE. In rev-vdW-DF2, all of them were too strong. RPBE's error is mostly that of NH₃ and two alkanes, which it binds too weakly or not at all. In rev-vdW-DF2, 7 differences between them of over 0.2 eV (0.61 on average) were 25% off, and 100% had the right sign. So rev-vdW-DF2 missed our pass mark (0.2 eV and 25%, with differences under 50% off and 85% right in sign). Trends between faces are barely tested. No measured case had a halogen, a precursor or a large ligand, or was on Mo or a compound.", "A random 75 early fragments were searched again, about three times as hard and from another seed. In rev-vdW-DF2 that found a state over 0.1 eV lower (3% of a mean formation energy) in 6 of them, by at most 0.8 eV. The larger ones among them had had about 50 to 65 starts on PET-MAD, where later ones have 112."], "first_starts_that_became_something_else_on_PET-MAD": {"C2H2* + H*": 1}, "formation_energy_eV": {"reaction": "2 CH4(g) → CH2CH* + 2.5 H2(g)", "rev-vdW-DF2": 0.74, "r²SCAN+rVV10": 0.76, "optB88-vdW": 0.77, "RPBE": 1.41, "range": "0.67 eV, 73% of their mean size (0.03 eV without RPBE)", "signs": "agree"}, "in_rev-vdW-DF2": {"bonded": "C to 2 Ir; C to 1 Ir", "bonds_to_the_slab_Å": {"C1–Ir(s)": [2.01, 2.18], "C3–Ir(s)": [2.19]}, "own_bonds_Å": {"C1–H2": 1.1, "C1–C3": 1.42, "C3–H4": 1.09, "C3–H5": 1.09}, "bader_charge_e": -0.2, "bader_charges_e": {"C1": -0.26, "H2": 0.07, "C3": -0.1, "H4": 0.05, "H5": 0.04}, "work_function_eV": {"clean": 5.53, "with_it": 5.21}, "d_band_centre_of_the_bonded_atoms_when_clean_eV": -1.9, "largest_move_of_a_slab_atom_Å": 0.09, "wavenumbers_cm-1": "92 223 285 383 543 700 844 922 935 1157 1219 1429 2989 3006 3086", "poses_and_their_eV_above_it_on_the_structures_mesh": [["C to 2 Ir; C to 1 Ir", 0.0], ["C to 2 Ir; C to 1 Ir", 0.02], ["C to 2 Ir (×2)", 0.45]], "structure_Å": "C1 0.00 0.00 1.55; H2 0.65 0.84 1.84; C3 0.20 -1.26 2.17; H4 -0.62 -1.98 2.27; H5 0.99 -1.36 2.92; Ir(s) -1.32 0.36 0.07; Ir(s) 0.85 -1.37 0.08"}, "run_times": ["a search for a fragment's poses with the learned potential PET-MAD (77 atoms): 294 s on 16 vCPUs (Intel Xeon).", "relaxations with a learned potential, and not DFT (77 atoms): 11 s on one shared H100.", "rev-vdW-DF2 relaxation of a slab, 5 runs (72 to 77 atoms): 37 to 266 s each on 16 vCPUs (AMD EPYC, Intel Xeon).", "rev-vdW-DF2 single point on a slab, with a search for lower electronic states, 3 runs (72 to 77 atoms): 23 to 661 s each on 16 vCPUs (AMD EPYC).", "r²SCAN+rVV10 single point on a slab, with a search for lower electronic states, 2 runs (72 to 77 atoms): 120 to 437 s each on 16 vCPUs (AMD EPYC, Intel Xeon).", "optB88-vdW single point on a slab, with a search for lower electronic states, 2 runs (72 to 77 atoms): 48 to 119 s each on 16 vCPUs (AMD EPYC, Intel Xeon).", "RPBE single point on a slab, with a search for lower electronic states, 2 runs (72 to 77 atoms): 37 to 52 s each on 16 vCPUs (AMD EPYC).", "rev-vdW-DF2 force constants of an adsorbate by finite differences in the DFT code (77 atoms): 570 s on 16 vCPUs (AMD EPYC)."]}